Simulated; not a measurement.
{"formula": "La2PtCu4Ga3", "space_group": "P-4m2", "property": "optical response and colour of a metal", "method": {"name": "r²SCAN", "program": "dft", "known_error": "In our tests on 21 metals, its reflectance near 633 nm missed the measured one by 4 percentage points in the median, but by 19 to 28 in copper, TiN and AuAl₂, and in an earlier test by 38 in VN."}, "notes": ["The spectrum is that of independent particles, without local fields or spin–orbit coupling. The free electrons' damping isn't calculated, but taken as 0.1 eV. The transitions between bands are smeared by 0.1 eV, and their lifetimes, which would smooth peaks and dips, are left out.", "A reflectance is a flat surface's at normal incidence, and the colour is that of its mirror reflection in daylight. They and ε are means over polarisations. The film is free-standing and has that mean ε, and the sunlight is AM1.5G. The sphere is far smaller than the wavelength, and a value for a range is a mean over photon energy.", "r²SCAN puts the filled d bands of Cu too high, so any transitions from them begin too low, in a true metal by some tenths of an eV. r²SCAN misplaces the f levels of La, so the transitions from or to them are unreliable.", "The lowest plasmon is taken as the first energy at which ε₁ rises through zero with an ε₂ under 2, or under 5 if that zero is sharp. The strongest peak of energy loss can lie far higher. Over 8 eV ε₁ often grazes zero, so the plasmon can be many eV wide, and another zero could have counted. Its energy hasn't been tested against measurement."], "values": {"unscreened_plasma_energy_of_free_electrons_eV": 4.55, "least_unscreened_plasma_energy_over_polarisations_eV": 3.27, "polarisation_of_plasmon_and_onset": "across c", "lowest_plasmon_eV": 13.0, "interband_onset_eV": null, "reflectance_percent": {"450 nm": 51, "550 nm": 57, "633 nm": 62, "650 nm": 62}, "permittivity_at_633_nm": {"ε1": -8.0, "ε2": 15}, "interband_ε2": {"0.5 eV": 101, "0.75 eV": 58, "1 eV": 34, "1.25 eV": 26, "1.5 eV": 18, "2 eV": 15, "3 eV": 7.9, "5 eV": 7.0}, "plasmonic_quality_−ε1/ε2_at_633_nm": 0.52, "colour_CIELAB": {"L*": 80, "a*": 3, "b*": 6, "C*": 7}, "sunlight_absorbed_by_an_opaque_piece_percent": 35, "daylight_through_a_10_nm_film_percent": 33, "width_of_hyperbolic_range_eV": 0.0, "absorption_of_a_small_sphere_in_water_um2_per_um3": {"400 to 700 nm": 24, "700 to 1350 nm": 5.0}, "mean_interband_ε2_from_800_to_2500_nm": 41}, "structure": {"cell": {"a": 4.267, "c": 10.05}, "sites": [["La", "2g", 0, 0.5, 0.2455], ["Pt", "1a", 0, 0, 0], ["Cu", "1c", 0.5, 0.5, 0.5], ["Cu", "1d", 0, 0, 0.5], ["Cu", "2g", 0, 0.5, 0.8635], ["Ga", "1b", 0.5, 0.5, 0], ["Ga", "2g", 0, 0.5, 0.62]], "relaxed_in": "r²SCAN", "starting_structure": "a calculated one from the Alexandria database"}, "ground_state": {"method": "r²SCAN", "program": "dft", "energy_above_hull_meV_per_atom": 86, "magnetic_order": "none"}, "notes_on_the_results": {"notes": ["The free electrons' plasma energy is 4.55 eV (5.1 across c and 3.3 along c). The plasmon is given for light polarised across c, where the crystal conducts best. That polarisation's ε₁ first rises through zero at 3.39 eV, but with an ε₂ of 7.3 that is too damped to count as a plasmon. The lowest zero that is sharp, or has little loss, is the plasmon at 13.00 eV.", "Up to 8 eV, the mean ε₂ of the transitions between bands has a local peak of 9.7 at 4.2 eV. For light polarised across c, the ε₂ of the transitions between bands is already over 1 at 0.3 eV, the lowest energy that is looked at, so no onset is given. A clear window, in which it stays under 1 just above the plasmon, is looked for only where the plasmon lies under 5 eV.", "At 633 nm, depending on the polarisation, it reflects 63% across c and 58% along c, a contrast of 5 points.", "The absorption of a small sphere of it in water has no strong, clear peak between 0.5 and 5 eV, but rises to 71 μm² per μm³ by 5 eV. The sphere's plasmon needs ε₁ near −3.5 and a small ε₂.", "From 2.34 eV to 2.80 eV, ε₁ is negative for one polarisation and positive for another, and that is the widest of several such stretches. But to count as hyperbolic it has to be larger in size than ε₂ in both, and no such range is 0.05 eV wide. Within that stretch it comes nearest at 2.52 eV, where ε is −6.2 + 10i across c and 1.3 + 10i along c."]}, "run_times": {"this_property": ["r²SCAN single point with independent-particle optics (10 atoms, 294 k-points, 147-point k-mesh for the optics, 164 bands, k·p interpolation between the k-points): 3.4 min on 4 vCPUs (Intel Xeon)."]}}